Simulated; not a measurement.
{"formula": "Ba3P2S8", "space_group": "P-3m1", "property": "point defect", "of": {"defect": "Ba vacancy", "site": ["Ba", "2d", "1/3", "2/3", 0.3688]}, "method": {"name": "r²SCAN+rVV10 supercell at one k-point, searched from several starting structures in PBEsol, corrected for its size, and set against HSE06's band edges", "program": "VASP 6.6.1, with our DFT code for the band edges and the permittivity, and pydefect 0.10.1 for the correction", "known_error": "This sort of defect wasn't checked systematically, but donors' levels deeper than 0.1 eV were 0.4 eV from measured ones on average, and anion vacancies' 0.6 eV; formation energies were 0.5 eV off for Schottky and Frenkel pairs, nearly all in halides, and a like calculation of neutral oxygen vacancies was 0.8 eV off."}, "notes": ["Only the nearest neighbours are listed, so longer bonds may be left out.", "The remaining notes are on the crystal's structure and ground state.", "The gap in r²SCAN+rVV10 is typically 20 to 30% too narrow, by our tests."], "caution": "Some of these results are doubtful; see the notes after them.", "values": {"stable_charges": null, "transition_levels": null, "formation_energy_with_fermi_level_at_valence_band_top_eV": null, "formation_energy_with_fermi_level_in_mid_gap_eV": null}, "structure": {"cell": {"a": 6.623, "c": 8.668}, "sites": [["Ba", "1a", 0, 0, 0], ["Ba", "2d", "1/3", "2/3", 0.3688], ["P", "2d", "1/3", "2/3", 0.7828], ["S", "2d", "1/3", "2/3", 0.0149], ["S", "6i", 0.1689, 0.8311, 0.692]], "relaxed_in": "r²SCAN+rVV10", "starting_structure": "a calculated one from the Materials Project"}, "ground_state": {"method": "r²SCAN+rVV10", "program": "our DFT code", "energy_above_hull_meV_per_atom": 0, "magnetic_order": "none"}, "notes_on_the_results": {"notes": ["The perfect crystal gains by a distortion that a defect or a carrier set off in another calculation, so it is probably unstable at 0 K, and these numbers are for the undistorted form.", "Charges from +2 to −2 were calculated, in a supercell of 52 atoms whose images lie 10.9 Å apart. There, at one mean-value k-point, away from Γ, VASP relaxed 25 defect structures with PBEsol, and then, with r²SCAN+rVV10, the best at each charge that the defect held. A relaxation stops, often at its first step in the second functional, once it is predicted to gain under 4 meV more in the first or 8 meV in the second, and that gain is counted. One that runs out of steps may have up to 50 meV left. The size correction (after Kumagai and Oba) uses a static permittivity taken as 10 to 54 by axis. In our DFT code's perturbation theory with r²SCAN a polar vibration is imaginary, at 37i cm⁻¹, so the crystal has no static permittivity of its own, and that vibration is taken as real and very soft. Of two sites it is on the one that is lowest at a charge of −2, by 0.62 eV in PBEsol. Its other charges were started only there, and on another site its levels may differ.", "The band edges are HSE06's, by our DFT code, 3.0 eV apart. Aligned by the mean electrostatic potential, HSE06's valence-band top lies 0.42 eV below r²SCAN+rVV10's, and its conduction-band bottom 0.29 eV above r²SCAN+rVV10's, whose gap is 2.28 eV with the supercell's settings. Unless it is said below, a deep level stays put while those edges move, so its depth changes by that edge's shift.", "The defect's levels aren't settled, since at a charge of +2, +1 and 0 the whole cell rearranged. Started from the same rearrangement, the perfect supercell gains nothing that matters in PBEsol, so the rearrangement is the defect's own, and reaches too far for this cell.", "The study goes on without counting those runs of the defect, so none of the numbers below is settled. That leaves no calculated state at a charge of +1, though one there may be stable. It may lie far lower, so any formation energy below may be far too high, and any charge beyond those that were calculated is a guess. As the Fermi level rises through the gap, the defect's charge goes from +2 to 0, then −2. (+2/0) isn't settled: at a charge of +1, a state that holds its electron may be missing. Whatever that state's energy, the charges +2 and 0 cross 0.26 eV above the valence-band top and 2.73 eV below the conduction-band bottom. The charge of 0 may not be stable at all, since the state at a charge of +1 may lie lower. (0/−2) lies 0.74 eV above the valence-band top and 2.25 eV below the conduction-band bottom. It takes more than one electron at once, but there the charge −1 lies 0.06 eV higher with its hole self-trapped (and its self-interaction taken out), so near that a negative U isn't shown.", "At a charge of −2, its 10 nearest S (at first 3.07 to 3.38 Å away) move by up to 0.4 Å outwards and 0.1 Å inwards, and its nearest P (at first 3.59 Å away) moves about 0.15 Å outwards. At a charge of 0, one S atom nearby moves 1.9 Å, and then has 1 S at 2.04 Å and 1 P at 2.19 Å, while one other S atom moves 1.1 Å towards the site. At a charge of +2, one S atom nearby moves 2.9 Å towards the site, and then has 1 P at 2.00 Å, while one other S atom moves 2.5 Å, and 4 atoms have between them formed 2 S–S bonds of 2.03 to 2.15 Å.", "Formation energy, not settled: 0.06 eV with the Fermi level in mid-gap (1.05 eV at the valence-band top and −2.92 eV at the conduction-band bottom), under the conditions of growth that favour the defect most, with a chemical potential, counted from the element at 0 K, of −5.63 eV for Ba, in equilibrium with elemental S and solid Ba₂P₂S₆ from the Materials Project. Under the conditions that favour it least, it costs 1.47 eV more. Where the energy is below zero, the defect would form until it had moved the Fermi level.", "At a charge of −1 the defect can capture an electron from the conduction-band bottom, which frees 2.31 eV. Its luminescence isn't settled, since its levels aren't, so these numbers are only for information. The atoms then move, by 7.0 amu^½ Å in mass-weighted distance, and give 1.13 eV to phonons, so the emission peaks at 1.18 eV. Of that relaxation, 0.29 eV is the correction for the cell's size, mostly for the ions' polarisation beyond it. The motion and its forces are only those within the cell. By the forces that set off that motion, the phonons' mean energy is 36 meV, and so the Huang–Rhys factor is 31. That makes the band 0.47 eV wide at half its height in the cold, and 0.61 eV at 300 K. The two states' parabolas cross 0.31 eV up, which is the classical barrier to capture without light. Any error in HSE06's gap passes into these energies. This capture is at the level (−1/−2), 0.68 eV above the valence-band top and 2.31 eV below the conduction-band bottom. That isn't among the levels above, since the state at a charge of −1 misses being stable by 0.06 eV where it comes nearest. In that state the hole traps itself. It is shared by two S, which close from 3.74 to 2.94 Å and hold 46% and 36% of its orbital.", "At a charge of +2, +1 and 0 at least one starting structure didn't settle, or rearranged the whole cell, and is left out. At a charge of 0 or above, the vacancy's holes can bond the anions around it in many ways. So further starting structures brought those anions together, or moved one towards the empty site. The most promising new structures, if any, were also relaxed in r²SCAN+rVV10, and count where it finds them clearly lower. A still lower one isn't ruled out.", "These further numbers aren't settled. States at a charge of +2, +1 and 0 aren't counted, since the whole cell rearranged. If they are counted, then by r²SCAN+rVV10's own states, at +2, +1, 0, −1 and −2, without the trapped one, (+2/0) lies 0.83 eV above the valence-band top, (0/−2) lies 0.87 eV above the valence-band top, the metastable (+2/+1) lies 1.36 eV above the valence-band top and the uncounted state at a charge of +1 misses being stable by 0.53 eV.", "Another form of this crystal is 5 meV per atom lower, so this one may be unstable to a distortion that this supercell can't hold."]}, "run_times": {"this_property": ["Our DFT code, r²SCAN single point, 2 runs (13 atoms): 6 s (36 k-points) and 9 s (144 k-points) on 4 vCPUs (AMD EPYC).", "Our DFT code, r²SCAN single point with band energies, 3 runs (13 atoms): from 7 s (36 k-points, bands at 12 k-points) to 13 s (36 k-points, bands at 46 k-points) on 4 vCPUs (AMD EPYC), summing to 30 s.", "Our DFT code, HSE06 single point with band energies (13 atoms, 36 k-points, bands at 2 k-points): 67 s on 16 vCPUs (AMD EPYC).", "Our DFT code, r²SCAN DFPT Γ-point phonons, permittivity and Born charges with their ground state (13 atoms, 48 k-points, further k-points of its own for the field's response): 35 s on 16 vCPUs (AMD EPYC).", "Our DFT code, r²SCAN DFPT Γ-point phonons with their ground state (13 atoms, 240 k-points): 48 s on 16 vCPUs (AMD EPYC).", "pydefect, finite-size charge corrections, 29 runs: 2 to 6 s each on 4 vCPUs, summing to 79 s.", "Its runs, timed or not, include those on the perfect crystal, and any on an element, but not those behind its hull of competing phases."]}}